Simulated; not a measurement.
{"formula": "SrCuAs", "space_group": "P6_3/mmc", "property": "elastic stiffness", "method": {"name": "r²SCAN, from the stresses under strains of about 1% with the atoms relaxed, at 0 K", "program": "dft", "known_error": "In our tests of r²SCAN on semiconductors and insulators without moments, the bulk modulus was typically 6% from the measured one (167 crystals), and the shear modulus 4%, mostly too high (57)."}, "notes": ["The constants are the independent ones, in Voigt's notation, with x along a and y in the plane of a and b.", "The first three moduli are a polycrystal's, as Hill's means of Reuss's and Voigt's bounds, and they give the sound speeds and the Debye temperature. The hydrostatic bulk modulus is a single crystal's, in the limit of zero pressure. The minimum conductivity is Cahill's estimate of what vibrations alone would carry in the same solid fully disordered, at high temperature, and isn't the crystal's.", "An elastically stable crystal can still have unstable vibrations."], "caution": "The crystal's structure or ground state is in some doubt; see the notes after the results.", "structure": {"cell": {"a": 4.248, "c": 8.566}, "sites": [["Sr", "2a", 0, 0, 0], ["Cu", "2c", "1/3", "2/3", 0.25], ["As", "2d", "1/3", "2/3", 0.75]], "relaxed_in": "r²SCAN", "starting_structure": "a calculated one from the Materials Project"}, "values": {"bulk_modulus_GPa": 64.1, "shear_modulus_GPa": 46.5, "young_modulus_GPa": 112, "poisson_ratio": 0.21, "elastically_stable": true, "elastic_constants_GPa": {"C11": 153, "C12": 36.9, "C13": 29.4, "C33": 95.5, "C44": 38.9}, "density_g_per_cm3": 5.61, "hydrostatic_bulk_modulus_GPa": 62.3, "bulk_modulus_bounds_GPa": [62.3, 65.9], "shear_modulus_bounds_GPa": [45.5, 47.5], "universal_anisotropy_index": 0.28, "bulk_over_shear_modulus": 1.38, "young_moduli_along_x_y_z_GPa": [139, 139, 86.4], "linear_compressibilities_along_x_y_z_per_TPa": [4.03, 4.03, 7.99], "longitudinal_sound_speed_km_per_s": 4.74, "transverse_sound_speed_km_per_s": 2.88, "mean_sound_speed_km_per_s": 3.18, "debye_temperature_K": 337, "minimum_lattice_thermal_conductivity_W_per_m_K": 0.74}, "ground_state": {"method": "r²SCAN", "program": "dft", "energy_above_hull_meV_per_atom": 0, "magnetic_order": "none"}, "notes_on_the_results": {"notes": ["The remaining notes are on the crystal's structure and ground state.", "In r²SCAN, a gap as narrow as this crystal's is often half the real one, or less."]}, "run_times": {"this_property": ["r²SCAN relaxation in a fixed cell for the elastic constants, 4 runs (6 atoms, 2,048 k-points): from 9 s (1 step) to 81 s (4 steps) on 16 vCPUs (AMD EPYC), summing to 2.6 min."]}}